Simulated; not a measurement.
{"formula": "Ca5SeS4", "space_group": "C2/m", "property": "point defect", "of": {"defect": "Ca vacancy", "site": ["Ca", "2a", 0, 0, 0]}, "method": {"name": "HSE06 supercell at one k-point, with the atoms held where r²SCAN left them after a search in PBEsol, and corrected for its size", "program": "VASP 6.6.1, with our DFT code for the band gap and the permittivities, and pydefect 0.10.1 for the correction", "known_error": "This sort of defect wasn't checked systematically, but donors' levels deeper than 0.1 eV were 0.3 eV from measured ones on average, and anion vacancies' 0.5 eV; it binds localised holes less deeply than our study in r²SCAN, by up to 2 eV in the widest gaps."}, "notes": ["At a charge of 0 or above, the vacancy's holes can bond the anions around it in many ways. So further starting structures brought those anions together, or moved one towards the empty site. The most promising new structures, if any, were also relaxed in r²SCAN, and count where it finds them clearly lower. A still lower one isn't ruled out.", "Only the nearest neighbours are listed, so longer bonds may be left out.", "The remaining notes are on the crystal's structure and ground state.", "The gap in r²SCAN is typically 20 to 30% too narrow, by our tests."], "caution": "Some of these results are doubtful; see the notes after them.", "values": {"host_band_gap_eV": 3.23, "stable_charges": null, "transition_levels": [{"charges": "+2/-2", "above_valence_band_eV": null, "below_conduction_band_eV": null}]}, "structure": {"cell": {"a": 13.471, "b": 4.06, "c": 9.952, "beta": 119.5}, "sites": [["Ca", "2a", 0, 0, 0], ["Ca", "4i", 0.2022, 0, 0.805], ["Ca", "4i", 0.3968, 0, 0.6038], ["Se", "2c", 0, 0, 0.5], ["S", "4i", 0.2004, 0, 0.298], ["S", "4i", 0.4006, 0, 0.0993]], "relaxed_in": "r²SCAN", "starting_structure": "a calculated one from the Alexandria database"}, "ground_state": {"method": "r²SCAN", "program": "our DFT code", "energy_above_hull_meV_per_atom": 6, "magnetic_order": "none"}, "notes_on_the_results": {"notes": ["Charges from +4 to −2 were calculated, in a supercell of 50 atoms whose images lie 10.0 Å apart. There, at one mean-value k-point, away from Γ, VASP relaxed 39 defect structures with PBEsol, and then, with r²SCAN, the best at each charge that the defect held. A relaxation stops, often at its first step in the second functional, once it is predicted to gain under 4 meV more in the first or 8 meV in the second, and that gain is counted. One that runs out of steps may have up to 50 meV left. The size correction (after Kumagai and Oba) uses a static permittivity of 10.9 to 11.0 by axis. Of three sites it is on the one that is lowest at a charge of −2, by 0.04 and 0.05 eV in PBEsol. Its other charges were started only there, and on another site its levels may differ.", "VASP then ran HSE06 on four of the defect's structures and on the perfect cell, with the atoms held. Those are the states that were stable in r²SCAN or might become so, and the hybrid hasn't tested any other charge. The valence-band top is the perfect cell's highest level, moved by r²SCAN's step from its k-point to the true top, and the gap of 3.2 eV is HSE06's by our DFT code.", "As the Fermi level rises through the gap, the defect's charge seems to go from +2 to −2. (+2/−2) isn't settled: at a charge of −1, the study in r²SCAN, with self-interaction taken out, traps its hole, and the hybrid binds it less than that study does, and by under 0.6 eV if at all, on a structure from that study. Whatever that state's energy, the charges 0 and −2 cross 0.46 eV above the valence-band top and 2.77 eV below the conduction-band bottom. The charge of +2 may not be stable at all, since the state at a charge of −1 may lie lower.", "Counting from the valence-band top, the study from r²SCAN's energies, in the same gap, has (+2/−1) unsettled at 0.40 eV; (−1/−2) at 0.69 eV. That study's energy at a charge of −1 isn't plain r²SCAN's, whose self-interaction tends to spread a carrier. The trapped hole's energy is taken from its orbital, as calculated in the same structure without that carrier. Not all of that study's levels are settled.", "At a charge of −2, its 6 nearest S (at first 2.86 Å away) move about 0.1 Å outwards. At a charge of +2, one S atom nearby moves 2.4 Å, into the empty site, and then has 2 S at 2.11 Å.", "With self-interaction taken out, the study in r²SCAN traps a hole 0.69 eV from the valence-band top, at a charge of −1. Methods can differ by half an eV or more on such a carrier, even on one structure.", "These further numbers aren't settled. A state at a charge of −1 isn't counted, since a carrier is bound less than in r²SCAN with its self-interaction taken out. If it is counted, then by HSE06's own states, at +2, 0, −1 and −2, the metastable (−1/−2) lies 0.30 eV above the valence-band top, and (+2/−2) lies 0.57 eV above the valence-band top. The energy of so spread a hole depends on the cell. At its one k-point, the perfect crystal's highest filled level lies 0.25 eV below the valence-band top, and the hole gains up to 0.11 eV by exchange with itself.", "HSE06 often makes so wide a gap too narrow, by a few tenths of an eV or, in the widest, by over 2 eV, so levels may lie further from one edge or both than is given, and one just inside the true gap may be missed."]}, "run_times": {"this_property": ["Our DFT code, r²SCAN single point (10 atoms, 48 k-points): 5 s on 4 vCPUs (AMD EPYC).", "Our DFT code, HSE06 single point with band energies (10 atoms, 54 k-points, bands at 2 k-points): 95 s on 16 vCPUs (AMD EPYC).", "Our DFT code, r²SCAN single point with band energies (10 atoms, 108 k-points, bands at 4 k-points): 15 s on 4 vCPUs (AMD EPYC).", "Our DFT code, r²SCAN DFPT Γ-point phonons, permittivity and Born charges with their ground state (10 atoms, 48 k-points, further k-points of its own for the field's response): 38 s on 16 vCPUs (AMD EPYC).", "pydefect, finite-size charge corrections, 44 runs: 2 to 4 s each on 4 vCPUs, summing to 1.7 min.", "Its runs, timed or not, include those on the perfect crystal, and the semilocal search for the defect's structures."]}}